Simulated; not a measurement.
{"formula": "CrNi9Sn2", "space_group": "P4/mmm", "property": "orbital make-up of the electronic states", "method": {"name": "r²SCAN, with Löwdin's projections of the states", "program": "our DFT code", "known_error": "In our tests on 61 crystals, our DFT code and VASP agreed within 0.05 eV on a centre and 1 point on a share nine times in ten, but another choice of orbitals often changes a share by 10 to 60% of itself, and typically moves a centre by 0.1 eV, or by 0.3 for an early metal's d and 0.7 for a metal's p."}, "notes": ["Our DFT code projects the states on free atoms' orbitals, made orthogonal by Löwdin's method, and our own script averages over energy, so counts and shares are approximate.", "A shell's centre is the mean energy of the middle 80% of its filled states, over all its element's atoms, and its marks are the means around their 10% and 90% points. Its count includes its share of the bonds, so a formally empty shell has one too.", "Energies are from the Fermi level, and states are counted down to −12 eV, or −17 for Cr 3d, Sn 5s and Sn 5p. A shell may have gaps between its marks, so its centre is a mean and needn't be a level. Weight in a distant band can pull a mark far out, and the centre too.", "Densities of states are of both spins, and are converged to about 5%, except beside narrow peaks and in dips. Those at the Fermi level are averaged over about 0.1 eV, so beside a steep edge they take in its tail.", "The rest of the states lies in shells that aren't named, such as most elements' outer s, or in no orbital, as between the atoms. Most metals' empty p shells aren't projected on, so their neighbours' counts and shares take in part of that weight.", "These states are calculated without spin–orbit coupling, which would split Sn 5p.", "The remaining notes are on the crystal's structure and ground state.", "r²SCAN puts the magnetic metals Cr, Fe and Co too low in energy beside many of their compounds, so one that has been made can seem unstable, most of all where that element is among its competing phases.", "r²SCAN can give a metal moments that are too large, or that the real one lacks, and can choose the wrong order."], "caution": "The crystal's structure or ground state is in some doubt; see the notes after the results.", "structure": {"cell": {"a": 3.645, "c": 10.836}, "sites": [["Cr", "1a", 0, 0, 0], ["Ni", "1c", 0.5, 0.5, 0], ["Ni", "2e", 0, 0.5, 0.5], ["Ni", "2h", 0.5, 0.5, 0.3284], ["Ni", "4i", 0, 0.5, 0.1544], ["Sn", "2g", 0, 0, 0.3278]], "relaxed_in": "r²SCAN", "starting_structure": "a calculated one from the Alexandria database"}, "values": {"filled_shells": {"Cr 3d": {"electrons_per_atom": 5.1, "centre_eV": -2.47, "lower_mark_eV": -4.4, "upper_mark_eV": -0.5}, "Ni 3d": {"electrons_per_atom": 8.9, "centre_eV": -1.91, "lower_mark_eV": -3.6, "upper_mark_eV": -0.6}, "Sn 5s": {"electrons_per_atom": 1.5, "centre_eV": -8.69, "lower_mark_eV": -10.8, "upper_mark_eV": -3.2}, "Sn 5p": {"electrons_per_atom": 3.0, "centre_eV": -4.65, "lower_mark_eV": -7.3, "upper_mark_eV": -2.0}}, "states_at_the_fermi_level_per_eV_per_atom": 0.67, "mean_states_per_eV_per_atom_in_ranges_from_the_fermi_level": {"−1.5 to 0 eV": 2.0, "−0.3 to 0 eV": 1.13, "0 to 0.3 eV": 0.62, "0 to 1.5 eV": 0.56}, "shares_at_the_fermi_level_percent": {"Ni 3d": 77, "Cr 3d": 14, "Sn 5p": 4, "Sn 5s": 1, "the rest": 4}, "states_at_the_fermi_level_per_eV_per_atom_of_its_element": {"Cr 3d": 1.13, "Ni 3d": 0.69, "Sn 5s": 0.029, "Sn 5p": 0.18}}, "ground_state": {"method": "r²SCAN", "program": "our DFT code", "energy_above_hull_meV_per_atom": 25, "magnetic_order": "ferromagnetic", "kind_of_order_is_decided_in_this_method": false}, "notes_on_the_results": {"notes": ["Within 1.5 eV of the Fermi level the density of states, per eV and atom and averaged over about 0.1 eV, is highest (3.23) at −1.20 eV. It stays above half of that from −2.83 to −0.68 eV, which reaches beyond those 1.5 eV. Within 1.5 eV of the Fermi level it is lowest (0.44) at +1.00 eV.", "The remaining notes are on the crystal's structure and ground state.", "The magnetic order is undecided, since the lowest states are too close to rank with confidence."]}, "run_times": {"this_property": ["Our DFT code, r²SCAN single point with density of states (12 atoms, 400 k-points, 1,944-point k-mesh for the density of states, spin-polarised): 1.9 min on 16 vCPUs (AMD EPYC)."]}}